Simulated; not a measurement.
{"property": "core-level binding energies and their shifts (XPS)", "surface": "AlN(10-10), with one NH₂ on each top Al and one H on each top N", "species": "AlMe3 (trimethylaluminium), adsorbed whole. Its Al is bonded to 1 N of the surface.", "structure_from": "r²SCAN+rVV10 in our DFT code relaxed it, after a search with a learned potential. It's the lowest structure found in which the adsorbate stays whole, and its reactions, which may lead lower, weren't searched for. In that functional it lies at -1.46 eV from the clean slab and the free adsorbate.", "series": ["Core levels after adsorption of the methylaluminium chlorides on AlN(10-10), with one NH₂ on each top Al and one H on each top N, changing the number of Cl", "Core levels after adsorption of compounds of Al on AlN(10-10), with one NH₂ on each top Al and one H on each top N, changing the ligands", "Core levels after adsorption of the compounds MMe3 on AlN(10-10), with one NH₂ on each top Al and one H on each top N, changing the central atom M", "Core levels after adsorption of AlMe3 on AlN(10-10), changing how the surface is ended"], "slab": "The slab was cut from the bulk crystal, with 4 bilayers and the same ending on its back. That and the lowest 2 bilayers are held. The best arrangements from annealing with the learned potential PET-MAD-S were at most 0.01 eV lower in DFT. Here its cell has 49 Al, 60 N, 45 H and 3 C in all, on 0.93 nm², which makes 1.08 of the added species per nm².", "definition": "A binding energy is the energy that takes one electron out of that atom's core shell, with the other electrons relaxed and the nuclei held, as in the main line of an X-ray photoelectron spectrum (XPS). It counts from the clean face's vacuum level, with the substrate's own lines held where they are on the clean face, as spectra are aligned in practice. A measured spectrum counts from the sample's Fermi level, and so lies several eV lower, so it's the distances between the lines here, the substrate's included, that compare with one. A shift is this line less the other, so that a positive one is a higher binding energy. Its initial-state part is the change in the depth of the shell's Kohn–Sham level without a hole, and its final-state part is the rest, which is negative where the hole is better screened. Satellites, multiplets and vibrations are left out.", "method": "Plane-wave PAW DFT in VASP 6.6.1, in r²SCAN, HSE06 and PBEsol, all on that one structure, with a cutoff of 450 eV, real-space projectors, Gaussian smearing of 0.05 eV, the Γ point, and the Coulomb kernel cut off across the vacuum. The PAW files are Al_GW, N_GW, H and C. Each energy is the difference of two self-consistent total energies, with and without the hole (ΔSCF). The hole is spherical and has no spin, and the rest of the core is frozen. The runs have no spin. The electron leaves the slab. Our own classical correction turns the thin slab, with a hole in every cell, into a thick solid with one hole. It treats the hole as a charge in a layered dielectric (after Komsa and Pasquarello, Phys. Rev. Lett. 110, 095505, 2013), whose permittivity is the slab's own answer to a field in r²SCAN. With a hole the bands' fillings are held, with few or no empty bands, so VASP's warnings of too few bands and of their order are expected. The energy is minimised until a step gains under 3 meV, or for at most 16 steps (twice, if those still gain over 30), in PBEsol from the ground state's orbitals, and then in each other functional from the last one's. That aims at the state which grows out of the ground state, though where the hole pulls an empty level down, electrons can drift into it. Charges are Bader's, from critic2, and count the hole's own. They're only a rough guide to a shift, since a hole makes its atom's basin swell, and the border between two atoms of one element moves easily. So a species' gain of Bader electrons overstates what the hole draws from the slab, most of all where its atom is bonded to the surface. A bond here is a distance within about 0.4 Å of the sum of two covalent radii.", "scale": "The calculation gives only differences, so each functional is made to match one measured line of each element, which no shift depends on: Al 2p3/2 at 72.7 eV from the Fermi level in aluminium (as given by Preobrajenski et al., 2021), with HSE06 made to match r²SCAN on AlCl3 gas instead; C 1s at 290.84 eV in CH4 gas (as given by Wang and Chong, 2025); N 1s at 405.52 eV in NH3 gas (as given by Jana and Herbert, 2023). ", "known_errors": "Our lab check was on OH, water and small molecules on oxides, half of them on TiO₂. r²SCAN missed 14 measured shifts between two lines of one element in one sample by 0.30 eV on average, or 11% of their mean size (HSE06 by 0.31 eV and PBEsol by 0.29 eV), and by 1.1 at most, and had the right sign in 14 of the 14 of 0.2 eV or more. It missed 4 distances between lines of unlike elements by 0.34 eV on average, or 0.16% (HSE06 by 0.26 eV and PBEsol by 0.53 eV), and by 0.5 at most. That met our own marks. It had no case like this one, with such a species on this sort of substrate, so these values' errors may be larger. The scale of Al is set in a metallic crystal, and carries over to other materials less well. On such scales r²SCAN's binding energies of gases were off from measurements by -0.1 to +0.1 eV for Sn, -1.2 to -0.3 eV for Ti, -1.1 to -0.3 eV for Cr, +0.3 to +0.4 eV for Fe and +0.2 to +0.9 eV for Co (at most 0.3%), and no other element was tested. A distance between such a line and another element's has that error too, and shifts between like compounds should be surer. On the molecules by which we chose the PAW files, r²SCAN's shifts differed on average from those of all-electron PySCF, whose whole core relaxes, by 0.15 eV for Al (6%; 6 molecules; 0.09 eV in the final-state part alone), 0.05 eV for C (1%; 10 molecules; 0.03 eV in the final-state part alone) and 0.04 eV for N (1%; 8 molecules; 0.02 eV in the final-state part alone). In tests on a few insulators and semiconductors, a line moved by 0.03 eV on average and 0.16 at most with the holes twice as far apart, at the same coverage (21 holes, in PBEsol); by 0.03 eV on average and 0.10 at most with a thicker slab (9 holes, in PBEsol); by 0.01 eV on average and 0.08 at most with a finer k-mesh (15 holes, in PBEsol); by 0.03 eV on average and 0.13 at most with a cutoff of 600 eV and exact projectors (9 holes, in r²SCAN). Between our thin slabs of one compound, the distance of the substrate's own lines from each other varies by up to about 0.4 eV (0.7 in SrTiO₃). No shift of a surface species from a free molecule was checked against measurements, and such a one also has the error of the face's vacuum level. The lines are for this coverage, and include the field of the species in the other cells. In three PBEsol tests outside metals, a quarter of the coverage moved a line by 0.14 to 0.37 eV, or 14 to 27% of the species' change to the vacuum level. A line also depends on its structure: bonds 0.02 Å shorter moved one molecule's Hf 4f by 0.22 eV.", "substrate": {"about": "Its own lines are of a hole on one atom near the clean slab's middle, which is only 6 Å under its outermost atoms, moved by their initial-state shifts to the mean of that element's atoms there.", "binding_energy_eV": {"Al 2p3/2": {"r²SCAN": 77.44, "HSE06": 77.36, "PBEsol": 77.21}, "N 1s": {"r²SCAN": 400.87, "HSE06": 400.94, "PBEsol": 400.94}}, "electronic_permittivity_in_the_slab's_middle_in_r²SCAN": 4.1, "change_of_the_vacuum_level_from_the_clean_face's_in_r²SCAN_eV": 1.16}, "lines": [{"line": "Al 2p3/2", "atom": "Al1", "which_is": "Al in AlMe3, bonded to 3 C, and to N of the surface", "atoms_like_it_with_itself": 1, "bond_lengths_ang": {"C": [1.97, 2.0, 2.0], "surface N": [2.03]}, "height_over_the_clean_face's_outermost_heavy_atom_ang": 1.8, "binding_energy_eV": {"r²SCAN": 76.25, "HSE06": 76.17, "PBEsol": 76.15}, "shifts": [{"from": "the substrate's own line", "eV": {"r²SCAN": -1.19, "HSE06": -1.2, "PBEsol": -1.05}, "initial-state_part_in_r²SCAN_eV": -1.67, "final-state_part_in_r²SCAN_eV": 0.48}, {"from": "free AlMe3's Al bonded to 3 C", "eV": {"r²SCAN": -3.09, "HSE06": -3.13, "PBEsol": -3.16}, "initial-state_part_in_r²SCAN_eV": -1.73, "final-state_part_in_r²SCAN_eV": -1.36}], "in_r²SCAN": {"bader_charge_without_and_with_the_hole_e": [2.31, 2.38], "species'_gain_of_bader_electrons_with_the_hole": 0.2, "correction_for_the_hole's_images_already_included_eV": 4.28}}, {"line": "C 1s", "atom": "C2", "which_is": "C in AlMe3, bonded to 3 H and Al", "atoms_like_it_with_itself": 1, "bond_lengths_ang": {"H": [1.09, 1.1, 1.1], "Al": [1.97]}, "height_over_the_clean_face's_outermost_heavy_atom_ang": 3.2, "binding_energy_eV": {"r²SCAN": 287.04, "HSE06": 287.06, "PBEsol": 287.1}, "shifts": [{"from": "free AlMe3's C bonded to 3 H and Al", "eV": {"r²SCAN": -2.41, "HSE06": -2.42, "PBEsol": -2.44}, "initial-state_part_in_r²SCAN_eV": -1.51, "final-state_part_in_r²SCAN_eV": -0.9}], "in_r²SCAN": {"bader_charge_without_and_with_the_hole_e": [-0.7, -1.35], "species'_gain_of_bader_electrons_with_the_hole": 0.08, "correction_for_the_hole's_images_already_included_eV": 4.55}}, {"line": "C 1s", "atom": "C3", "which_is": "C in AlMe3, bonded to 3 H and Al", "atoms_like_it_with_itself": 2, "bond_lengths_ang": {"H": [1.09, 1.1, 1.1], "Al": [2.0]}, "height_over_the_clean_face's_outermost_heavy_atom_ang": 1.7, "binding_energy_eV": {"r²SCAN": 287.21, "HSE06": 287.23, "PBEsol": 287.27}, "shifts": [{"from": "free AlMe3's C bonded to 3 H and Al", "eV": {"r²SCAN": -2.24, "HSE06": -2.25, "PBEsol": -2.28}, "initial-state_part_in_r²SCAN_eV": -1.0, "final-state_part_in_r²SCAN_eV": -1.24}], "in_r²SCAN": {"bader_charge_without_and_with_the_hole_e": [-0.63, -1.32], "species'_gain_of_bader_electrons_with_the_hole": 0.1, "correction_for_the_hole's_images_already_included_eV": 4.25}}, {"line": "N 1s", "atom": "N4", "which_is": "surface N bonded to 2 H and Al, and to Al of the species", "atoms_like_it_with_itself": 1, "bond_lengths_ang": {"H": [1.02, 1.02], "Al": [1.9], "species Al": [2.03]}, "hydrogen_bonds": ["donated to N, 2.32 Å from the H", "donated to N, 2.32 Å from the H"], "height_over_the_clean_face's_outermost_heavy_atom_ang": 0.1, "binding_energy_eV": {"r²SCAN": 402.79, "HSE06": 402.81, "PBEsol": 402.7}, "shifts": [{"from": "the substrate's own line", "eV": {"r²SCAN": 1.92, "HSE06": 1.87, "PBEsol": 1.76}, "initial-state_part_in_r²SCAN_eV": 0.95, "final-state_part_in_r²SCAN_eV": 0.97}], "in_r²SCAN": {"bader_charge_without_and_with_the_hole_e": [-1.7, -1.48], "correction_for_the_hole's_images_already_included_eV": 4.0}}], "agreement_of_the_functionals": {"shifts_whose_sign_they_agree_on": 5, "shifts_whose_sign_they_disagree_on": 0, "their_mean_span": "0.09 eV, or 4% of the shifts' mean size"}, "clean_face's_top_atoms'_binding_energies_in_r²SCAN_eV": ["N bonded to 2 H and Al, 0.0 Å deep: 401.86", "Al bonded to 4 N, 1.7 Å deep: 77.46", "N bonded to H and 3 Al, 1.8 Å deep: 401.85", "N bonded to 4 Al, 2.7 Å deep: 400.91", "Al bonded to 4 N, 2.7 Å deep: 77.59"], "structure": {"about": "In Å, with z along the outward normal. The atoms with lines are numbered, and the rest of the species and the slab's nearest atoms follow.", "cell_ang": [[10.556, 0.0, 0.0], [-4.685, 8.773, 0.0], [0.0, 0.0, 28.0]], "atoms": ["Al1 0.00 0.00 0.00", "C2 0.67 -1.24 1.38", "C3 0.88 1.79 -0.10", "N4 0.53 -0.99 -1.70", "H 0.48 -0.88 2.39", "H 1.75 -1.40 1.31", "H 0.20 -2.23 1.31", "C -1.98 0.26 -0.10", "H -2.23 1.15 0.50", "H -2.61 -0.55 0.27", "H -2.28 0.49 -1.12", "H 0.28 2.49 0.50", "H 1.91 1.87 0.26", "H 0.85 2.17 -1.13", "H 1.53 -1.13 -1.53", "H 0.09 -1.90 -1.53", "Al 0.27 -0.51 -3.52", "H -4.92 -4.63 -1.21", "H 6.59 1.51 -1.21", "H 2.66 0.53 -1.08", "H -1.92 -1.92 -1.08", "H 2.00 2.90 -2.64", "H -3.53 -0.05 -2.64", "H -0.84 1.56 -2.68", "H 1.60 -3.00 -2.66", "H -1.10 3.80 -1.24", "H -2.55 3.03 -1.24", "N 2.13 2.60 -3.61", "N -3.35 -0.32 -3.61", "N -4.99 -3.77 -1.72", "N 5.90 2.05 -1.72", "N -1.77 3.31 -1.81", "N 3.32 0.31 -1.81", "N -2.11 -2.59 -1.81", "N -0.61 1.14 -3.61", "N 1.91 -0.30 -4.43", "H 4.22 0.64 -1.47", "H -2.89 -3.15 -1.47"]}, "run_times": ["the ground state of a slab in VASP, in PBEsol and then r²SCAN and then HSE06, with its answer to a field (157 atoms): 988 s on 16 vCPUs (AMD EPYC).", "a core hole of a slab in VASP, in PBEsol and then r²SCAN and then HSE06, 4 runs (157 atoms): 397 to 697 s each on 16 vCPUs (AMD EPYC, Intel Xeon)."]}